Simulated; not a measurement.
{"formula": "Fe2Ni2Pd2Pt", "space_group": "C2/m", "property": "magnetic ground state among collinear orders", "method": {"name": "r²SCAN", "program": "dft", "known_error": "On metals of V to Ni other than oxides and halides in our tests, it told rightly whether a magnet has a net moment or is an antiferromagnet in 82 of 96, made strong magnets' net moments 14% too large on average, and gave moments to 13 of 22 that have no magnetic order. Its competing phases and elements may have used any of our builds. Put on one zero, their energies agreed within 0.13 meV per atom in nine of ten, but about one magnetic run in fifty ended in another state."}, "notes": ["The moments are spins alone, and a site's is that within a sphere whose radius is about 0.4 of its atom's shortest bond.", "The values with spin–orbit coupling rest on a further run, with no atom moved and the spins started along c. All the others leave it out.", "Moments that are too large can reverse the polarisation's sign, as they do in iron.", "r²SCAN puts the magnetic metals Cr, Fe and Co too low in energy beside many of their compounds, so one that has been made can seem unstable, most of all where that element is among its competing phases.", "In our tests r²SCAN made most magnetic metals' net moments too large, a few by over half. A weak moment can be several times too large, and even a large one may not be real."], "caution": "Some of these results are doubtful; see the notes after them.", "values": {"magnetic_order": "ferromagnetic", "kind_of_order_is_decided_in_this_method": true, "net_moment_μB_per_formula_unit": 8.93, "magnetisation_T": 1.14, "site_moments_μB": {"Fe": 3.31, "Ni": 0.85, "Pd": 0.31, "Pt": 0.39}, "spin_polarisation_at_fermi_level_percent": -66, "with_spin_orbit": {"sizes_of_spin_moments_μB": {"Fe": 3.3, "Ni": 0.84, "Pd": 0.3, "Pt": 0.39}, "net_spin_moment_μB_per_formula_unit": 8.88}, "without_it_on_the_same_k_points": {"sizes_of_spin_moments_μB": {"Fe": 3.31, "Ni": 0.85, "Pd": 0.3, "Pt": 0.39}, "net_spin_moment_μB_per_formula_unit": 8.9}, "list_of_orders": [{"order": "parallel spins", "energy_meV_per_magnetic_atom": 0}, {"order": "spins opposed in all of the Fe–Fe pairs at 2.91 Å, all at 3.66 Å, none at 4.34 Å and none at 5.64 Å", "energy_meV_per_magnetic_atom": 41}, {"order": "spins opposed in none of the Fe–Fe pairs at 2.91 Å, all at 3.66 Å, none at 4.34 Å and all at 5.64 Å", "energy_meV_per_magnetic_atom": 51}, {"order": "spins opposed in half of the Fe–Fe pairs at 2.91 Å, none at 3.66 Å, half at 4.34 Å and none at 5.64 Å", "energy_meV_per_magnetic_atom": 79}]}, "structure": {"cell": {"a": 8.225, "b": 3.81, "c": 5.947, "beta": 100.15}, "sites": [["Fe", "4i", 0.2904, 0, 0.8327], ["Ni", "4i", 0.1446, 0, 0.4357], ["Pd", "4i", 0.4189, 0, 0.283], ["Pt", "2a", 0, 0, 0]], "relaxed_in": "r²SCAN", "starting_structure": "a calculated one from the Alexandria database"}, "ground_state": {"method": "r²SCAN", "program": "dft", "energy_above_hull_meV_per_atom": 79}, "notes_on_the_results": {"notes": ["By their coarse meshes of k-points, the list's energies can be several meV off.", "The polarisation is averaged over about 0.1 eV, and is negative since it favours the minority spin.", "This is the lowest state found from 15 collinear starts. The list's distances and energies, per Fe or Ni atom, are from rougher runs with fewer k-points, on the structure relaxed from parallel spins. With the two compared states relaxed and with the full k-points, the best other state lies 38 meV per Fe or Ni atom higher. The list leaves out further states, from +79 up."]}}